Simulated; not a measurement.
{"property": "core-level binding energies and their shifts (XPS)", "surface": "TiN(111), with a full layer of NH in the places of the next N", "species": "O3 (ozone), after a reaction on the surface. It is split into HO2 (with H from the slab, bonded to the surface's Ti) and O (bonded to the surface's Ti). Within the adsorbate 1 O–O bond opened. Within the slab 4 Ti–N and 1 N–H bonds opened.", "structure_from": "r²SCAN+rVV10 in our DFT code relaxed it, after a search with a learned potential. That search was for the whole adsorbate and met this product on the way, so other products may lie lower, and the barrier to it wasn't calculated. In that functional it lies at -4.68 eV from the clean slab and the free adsorbate.", "series": ["Core levels of the products of the adsorption of oxidants on TiN(111), with a full layer of NH in the places of the next N, changing the oxidant", "Core levels of the products of the adsorption of O3 on NHx-ended nitrides, changing the nitride", "Core levels of the products of the adsorption of O3 on TiN(111), changing how the surface is ended"], "slab": "The slab was cut from the bulk crystal, with 7 atomic layers, of which 4 are Ti. The lowest 3 are held at the bulk's places. A held layer of O covers its back. Here its cell has 48 Ti, 48 N, 12 H and 15 O in all, on 0.93 nm², which makes 1.08 of the added species per nm². The full, ordered layer is an idealised ending.", "definition": "A binding energy is the energy that takes one electron out of that atom's core shell, with the other electrons relaxed and the nuclei held, as in the main line of an X-ray photoelectron spectrum (XPS). It counts from the Fermi level. For a shift from a gas, the clean face's work function is added. A shift is this line less the other, so that a positive one is a higher binding energy. Its initial-state part is the change in the depth of the shell's Kohn–Sham level without a hole, and its final-state part is the rest, which is negative where the hole is better screened. Satellites, multiplets and vibrations are left out.", "method": "Plane-wave PAW DFT in VASP 6.6.1, in r²SCAN, RPBE and PBEsol, all on that one structure, with a cutoff of 450 eV, real-space projectors, Gaussian smearing of 0.15 eV, a shifted 3×3 mesh, and the Coulomb kernel cut off across the vacuum. The PAW files are Ti_sv, N_GW, H and O. Each energy is the difference of two self-consistent total energies, with and without the hole (ΔSCF). The hole is spherical and has no spin, and the rest of the core is frozen. The runs have no spin. The electron goes to the Fermi level. Our own classical correction, for a charge and its mirror image with the calculated dipole, takes out the repulsion of the hole's periodic images. Charges are Bader's, from critic2, and count the hole's own. They're only a rough guide to a shift, since a hole makes its atom's basin swell, and the border between two atoms of one element moves easily. So a species' gain of Bader electrons overstates what the hole draws from the slab, most of all where its atom is bonded to the surface. A bond here is a distance within about 0.4 Å of the sum of two covalent radii.", "scale": "The calculation gives only differences, so each functional is made to match one measured line of each element, which no shift depends on: O 1s at 539.9 eV in H2O gas (as given by Ozaki et al., 2016); Ti 2p3/2 at 453.8 eV from the Fermi level in titanium (as given by the X-Ray Data Booklet); N 1s at 405.52 eV in NH3 gas (as given by Jana and Herbert, 2023).", "known_errors": "Our lab check was on faces of metals, clean and with atoms or small molecules. r²SCAN missed 19 measured shifts of the substrate's own top atoms by 0.07 eV on average, or 20% of their mean size (RPBE by 0.06 eV and PBEsol by 0.06 eV), and by 0.1 at most, and had the right sign in 15 of the 15 of 0.2 eV or more. It missed 34 binding energies by 0.20 eV on average, or 0.05% (RPBE by 0.26 eV and PBEsol by 0.27 eV), and by 0.7 at most. In a change of those from one species or surface to another it missed by 0.29 eV, or 23% of the changes' mean size. That met our own marks. It had no case like this one, with such a species on this sort of substrate, so these values' errors may be larger. The scale of Ti is set in a metallic crystal, and carries over to other materials less well. On such scales r²SCAN's binding energies of gases were off from measurements by -0.1 to +0.1 eV for Sn, -1.2 to -0.3 eV for Ti, -1.1 to -0.3 eV for Cr, +0.3 to +0.4 eV for Fe and +0.2 to +0.9 eV for Co (at most 0.3%), and no other element was tested. A distance between such a line and another element's has that error too, and shifts between like compounds should be surer. On the molecules by which we chose the PAW files, r²SCAN's shifts differed on average from those of all-electron PySCF, whose whole core relaxes, by 0.03 eV for O (2%; 8 molecules; 0.05 eV in the final-state part alone), 0.09 eV for Ti (3%; 3 molecules; 0.10 eV in the final-state part alone) and 0.04 eV for N (1%; 8 molecules; 0.02 eV in the final-state part alone). In tests on Al, Cu or Ru, a line moved by 0.02 eV on average and 0.07 at most with the holes twice as far apart, at the same coverage (6 holes, in PBEsol); by 0.01 eV on average and 0.02 at most with a finer k-mesh (6 holes, in PBEsol); by 0.04 eV on average and 0.14 at most with a cutoff of 600 eV and exact projectors (6 holes, in r²SCAN). At the top of a tall species the holes' distance moved one by 0.11 eV. No thicker slab of a metal was tested. No shift of a surface species from a free molecule was checked against measurements, and such a one also has the error of the face's vacuum level. The lines are for this coverage, and include the field of the species in the other cells. In three PBEsol tests outside metals, a quarter of the coverage moved a line by 0.14 to 0.37 eV, or 14 to 27% of the species' change to the vacuum level. A line also depends on its structure: bonds 0.02 Å shorter moved one molecule's Hf 4f by 0.22 eV.", "substrate": {"about": "Its own lines are of a hole in a supercell of 128 atoms of the bulk crystal, at the slab's calculated lattice. The scales' crystals have lattices of their own, so even a pure metal's line can differ a little from the one that sets its scale.", "binding_energy_eV": {"Ti 2p3/2": {"r²SCAN": 454.73, "RPBE": 454.75, "PBEsol": 454.76}, "N 1s": {"r²SCAN": 397.22, "RPBE": 397.22, "PBEsol": 397.43}}, "clean_face's_work_function_eV": {"r²SCAN": 2.43, "RPBE": 2.39, "PBEsol": 2.54}, "work_function_with_the_species_in_r²SCAN_eV": 4.93}, "lines": [{"line": "O 1s", "atom": "O1", "which_is": "O, bonded to Ti of the surface", "atoms_like_it_with_itself": 1, "bond_lengths_ang": {"surface Ti": [1.66]}, "hydrogen_bonds": ["accepted from N, 1.85 Å from the H"], "height_over_the_clean_face's_outermost_heavy_atom_ang": 2.3, "binding_energy_eV": {"r²SCAN": 528.7, "RPBE": 528.7, "PBEsol": 528.84}, "shifts": [{"from": "free O3's O bonded to O", "eV": {"r²SCAN": -10.61, "RPBE": -10.49, "PBEsol": -10.39}, "initial-state_part_in_r²SCAN_eV": -6.86, "final-state_part_in_r²SCAN_eV": -3.75}], "in_r²SCAN": {"bader_charge_without_and_with_the_hole_e": [-0.99, -0.64], "species'_gain_of_bader_electrons_with_the_hole": 0.61, "correction_for_the_hole's_images_already_included_eV": -0.07}}, {"line": "O 1s", "atom": "O2", "which_is": "O in HO2, bonded to H and O, and to Ti of the surface", "atoms_like_it_with_itself": 1, "bond_lengths_ang": {"H": [1.01], "O": [1.46], "surface Ti": [2.1]}, "hydrogen_bonds": ["donated to N, 1.67 Å from the H"], "height_over_the_clean_face's_outermost_heavy_atom_ang": 2.4, "binding_energy_eV": {"r²SCAN": 532.64, "RPBE": 532.55, "PBEsol": 532.62}, "shifts": [{"from": "free O3's O bonded to O", "eV": {"r²SCAN": -6.68, "RPBE": -6.64, "PBEsol": -6.61}, "initial-state_part_in_r²SCAN_eV": -3.49, "final-state_part_in_r²SCAN_eV": -3.19}], "in_r²SCAN": {"bader_charge_without_and_with_the_hole_e": [-0.71, -0.52], "species'_gain_of_bader_electrons_with_the_hole": 0.64, "correction_for_the_hole's_images_already_included_eV": -0.03}}, {"line": "O 1s", "atom": "O3", "which_is": "O in HO2, bonded to O, and to Ti of the surface", "atoms_like_it_with_itself": 1, "bond_lengths_ang": {"O": [1.46], "surface Ti": [1.93]}, "height_over_the_clean_face's_outermost_heavy_atom_ang": 2.6, "binding_energy_eV": {"r²SCAN": 530.98, "RPBE": 530.85, "PBEsol": 530.99}, "shifts": [{"from": "free O3's O bonded to O", "eV": {"r²SCAN": -8.34, "RPBE": -8.34, "PBEsol": -8.24}, "initial-state_part_in_r²SCAN_eV": -4.92, "final-state_part_in_r²SCAN_eV": -3.42}], "in_r²SCAN": {"bader_charge_without_and_with_the_hole_e": [-0.54, -0.37], "species'_gain_of_bader_electrons_with_the_hole": 0.72, "correction_for_the_hole's_images_already_included_eV": -0.03}}, {"line": "Ti 2p3/2", "atom": "Ti4", "which_is": "surface Ti bonded to 2 N, and to 3 O of the species", "atoms_like_it_with_itself": 1, "bond_lengths_ang": {"N": [2.04, 2.12], "species O": [1.66, 1.93, 2.1]}, "height_over_the_clean_face's_outermost_heavy_atom_ang": 1.4, "binding_energy_eV": {"r²SCAN": 455.34, "RPBE": 455.18, "PBEsol": 455.11}, "shifts": [{"from": "the substrate's own line", "eV": {"r²SCAN": 0.62, "RPBE": 0.43, "PBEsol": 0.35}, "initial-state_part_in_r²SCAN_eV": -1.07, "final-state_part_in_r²SCAN_eV": 1.69}], "in_r²SCAN": {"bader_charge_without_and_with_the_hole_e": [2.09, 1.84], "correction_for_the_hole's_images_already_included_eV": -0.02}}, {"line": "N 1s", "atom": "N5", "which_is": "surface N bonded to 2 Ti", "atoms_like_it_with_itself": 1, "bond_lengths_ang": {"Ti": [1.8, 1.81]}, "hydrogen_bonds": ["accepted from O, 1.67 Å from the H"], "height_over_the_clean_face's_outermost_heavy_atom_ang": 0.0, "binding_energy_eV": {"r²SCAN": 395.33, "RPBE": 395.34, "PBEsol": 395.57}, "shifts": [{"from": "the substrate's own line", "eV": {"r²SCAN": -1.89, "RPBE": -1.88, "PBEsol": -1.86}, "initial-state_part_in_r²SCAN_eV": -1.96, "final-state_part_in_r²SCAN_eV": 0.07}], "in_r²SCAN": {"bader_charge_without_and_with_the_hole_e": [-1.3, -1.17], "correction_for_the_hole's_images_already_included_eV": 0.0}}], "agreement_of_the_functionals": {"shifts_whose_sign_they_agree_on": 5, "shifts_whose_sign_they_disagree_on": 0, "their_mean_span": "0.14 eV, or 2% of the shifts' mean size"}, "clean_face's_top_atoms'_binding_energies_in_r²SCAN_eV": ["N bonded to H and 3 Ti, 0.0 Å deep: 396.56", "Ti bonded to 6 N, 1.1 Å deep: 454.92", "N bonded to 6 Ti, 2.3 Å deep: 397.12", "Ti bonded to 6 N, 3.5 Å deep: 454.71"], "structure": {"about": "In Å, with z along the outward normal. The atoms with lines are numbered, and the rest of the species and the slab's nearest atoms follow.", "cell_ang": [[10.347, 0.0, 0.0], [-5.174, 8.961, 0.0], [0.0, 0.0, 22.0]], "atoms": ["O1 0.00 0.00 0.00", "O2 -2.07 2.33 0.14", "O3 -0.68 2.74 0.29", "Ti4 -0.61 1.24 -0.91", "N5 -1.88 3.24 -2.25", "H -2.31 2.88 -0.67", "Ti -0.98 4.47 -3.20", "Ti -3.39 3.10 -3.23", "H 0.67 -1.14 -1.30", "N 0.98 1.65 -2.12", "N -1.88 0.04 -2.12", "H 1.68 1.59 -1.38", "H -2.17 -0.57 -1.35", "H -4.40 1.58 -1.27", "H 0.74 4.52 -1.28", "N 0.79 -1.35 -2.31", "H 0.79 -4.27 -1.29", "N -2.65 4.62 -4.58", "N 0.76 -4.31 -2.30", "N 3.37 -2.81 -2.31", "N -4.40 1.63 -2.29", "N -2.73 1.65 -4.62", "N -0.05 3.20 -4.62", "H 3.33 -2.85 -1.29", "N 0.81 4.63 -2.29", "Ti 1.60 0.17 -3.38", "Ti -1.78 3.11 -5.74", "Ti 1.64 -2.81 -3.33", "Ti -0.93 -1.26 -3.35", "H -1.72 -2.84 -1.30"]}, "run_times": ["the ground state of a slab in VASP, in PBEsol and then RPBE and then r²SCAN (123 atoms): 3,952 s on 16 vCPUs (Intel Xeon).", "a core hole of a slab in VASP, in PBEsol and then RPBE and then r²SCAN, 5 runs (123 atoms): 1,807 to 3,925 s each on 16 vCPUs (AMD EPYC, Intel Xeon)."]}